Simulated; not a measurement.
{"formula": "CeCuAl3", "space_group": "I4mm", "property": "altermagnetism and spin splitting", "method": {"name": "r²SCAN", "program": "dft", "known_error": "Its classing of a given order agreed with a second analysis for all 137 antiferromagnets in our tests, so it is as sure as the calculated order and structure."}, "notes": ["These values belong to the calculated collinear order, which may well not be the real one, and another order would have others.", "In the calculated order, spins are opposed in half of the Ce–Ce pairs at 4.23 Å and in all at 5.98 Å. The real crystal's pattern can be another.", "The remaining notes are on the crystal's structure and ground state.", "r²SCAN leaves the 4f electron of trivalent Ce at the Fermi level, which can make an insulator a metal. A partly filled 4f shell has several states in r²SCAN, and a calculation can end in one that is up to 0.1 eV per atom above the lowest.", "r²SCAN can give a metal moments that are too large, or that the real one lacks, and can choose the wrong order."], "caution": "The crystal's structure or ground state is in some doubt; see the notes after the results.", "structure": {"cell": {"a": 4.228, "c": 10.621}, "sites": [["Ce", "2a", 0, 0, 0], ["Cu", "2a", 0, 0, 0.3655], ["Al", "2a", 0, 0, 0.5907], ["Al", "4b", 0, 0.5, 0.2491]], "relaxed_in": "r²SCAN", "starting_structure": "a calculated one from the Materials Project"}, "values": {"is_altermagnet": false, "largest_spin_moment_within_a_sphere_μB": 0.9}, "measured": ["Measured: ordered moment 0.28 μB (for Ce, the largest in an amplitude-modulated structure, below 2.7 K, by neutron diffraction, on a single crystal)."], "ground_state": {"method": "r²SCAN", "program": "dft", "energy_above_hull_meV_per_atom": 0, "magnetic_order": "antiferromagnetic", "kind_of_order_is_decided_in_this_method": false}, "notes_on_the_results": {"notes": ["It isn't an altermagnet, since a translation takes one spin's atoms to the other's, which makes the two spins' bands the same at every k-point. None of the orders that were searched is one.", "The remaining notes are on the crystal's structure and ground state.", "The magnetic order is undecided, since the lowest states are too close to rank with confidence."]}}